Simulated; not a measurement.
{"formula": "CuPtO2", "space_group": "Pmmm", "property": "plasma frequency and Fermi velocity", "method": {"name": "r²SCAN+U (U = 3 eV on Cu)", "program": "The DFT code and BoltzTraP2 26.3.1", "known_error": "In our tests on 28 metals, its plasma frequencies missed the measured ones by 13% in the median and were mostly too high, most of all in the magnets Fe and FeSn, at 1.7 and 2.6 times the measured."}, "notes": ["BoltzTraP2 interpolated the bands from 942 irreducible k-points. The sums over the Fermi surface are at 300 K, without spin–orbit coupling. The plasma frequency is Drude's, unscreened. All electrons are taken to have one mean free path λ, which isn't calculated. Correlations that make electrons heavier are left out.", "These figures depend on the U, and this method can leave a real Mott insulator metallic.", "These are the figures of the magnetic order that is given, and can change much with that order.", "The remaining notes are on the crystal's structure and ground state.", "r²SCAN+U can choose the wrong magnetic order, or give one to a crystal that really has none."], "caution": "The crystal's structure or ground state is in some doubt; see the notes after the results.", "structure": {"cell": {"a": 2.941, "b": 3.086, "c": 5.264}, "sites": [["Cu", "1a", 0, 0, 0], ["Pt", "1h", 0.5, 0.5, 0.5], ["O", "2s", 0.5, 0, 0.2495]], "relaxed_in": "r²SCAN+U (U = 3 eV on Cu)", "starting_structure": "a calculated one from the Alexandria database"}, "values": {"plasma_frequency_eV": 3.64, "rms_fermi_velocity_1e5_m_per_s": 4.23, "resistivity_times_mean_free_path_1e-16_ohm_m2": 17.7, "lowest_plasma_frequency_eV": 1.52, "highest_plasma_frequency_eV": 5.59, "resistivity_times_mean_free_path_along_best_axis_1e-16_ohm_m2": 9.32, "resistivity_times_mean_free_path_along_worst_axis_1e-16_ohm_m2": 49.7}, "ground_state": {"method": "r²SCAN+U", "program": "dft", "energy_above_hull_meV_per_atom": 75, "magnetic_order": "antiferromagnetic", "kind_of_order_is_decided_in_this_method": false}, "notes_on_the_results": {"notes": ["The plasma frequency is 5.59 eV along a, 2.51 along c and 1.52 along b, with a root mean square of 3.64. On their own k-mesh, these sums have 0.34 states per eV and atom at the Fermi level.", "The resistivity times λ is 9.32 × 10⁻¹⁶ Ω m² along a, 23.7 along c and 49.7 along b, with a harmonic mean of 17.7.", "The remaining notes are on the crystal's structure and ground state.", "The crystal lies 75 meV per atom above another structure of this formula, one from the Materials Project in space group Pmna.", "The magnetic order is undecided, since the lowest states are too close to rank with confidence.", "The crystal comes out as a metal with its U, which suits insulators: a U favours moments, and an order of charges or orbitals that would open a gap can be missed."]}, "run_times": {"this_property": ["r²SCAN+U single point with band energies, 6 runs (8 atoms, 2,304 k-points, spin-polarised): from 15 s (bands at 152 k-points) to 26 s (bands at 320 k-points) on 16 vCPUs (AMD EPYC), summing to 2.1 min.", "BoltzTraP2, band interpolation and Boltzmann transport, 3 runs (8 atoms, 6 bands): from 6 s (152 irreducible k-points) to 9 s (942 irreducible k-points) on 4 vCPUs (AMD EPYC), summing to 21 s.", "Together these used 36 vCPU-minutes."]}}